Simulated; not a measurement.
{"formula": "NaPN2", "space_group": "I-42d", "property": "orbital make-up of the electronic states", "method": {"name": "r²SCAN, with Löwdin's projections of the states", "program": "our DFT code", "known_error": "In our tests on 61 crystals, our DFT code and VASP agreed within 0.05 eV on a centre and 1 point on a share nine times in ten, but another choice of orbitals often changes a share by 10 to 60% of itself, and typically moves a centre by 0.1 eV, or by 0.3 for an early metal's d and 0.7 for a metal's p."}, "notes": ["Our DFT code projects the states on free atoms' orbitals, made orthogonal by Löwdin's method, and our own script averages over energy, so counts and shares are approximate.", "A shell's centre is the mean energy of the middle 80% of its filled states, over all its element's atoms, and its marks are the means around their 10% and 90% points. Its count includes its share of the bonds, so a formally empty shell has one too.", "What a shell has below the lowest energy that is counted, as in the 2s bands of N, O and F, is left out, so its count can be short.", "Energies are from the valence-band top, and states are counted down to −12 eV. A shell may have gaps between its marks, so its centre is a mean and needn't be a level. Weight in a distant band can pull a mark far out, and the centre too.", "The shares of the highest filled and the lowest empty state are means over any states that are degenerate with them. Those within 0.3 eV can differ, since a flatter band nearby can outweigh that state.", "The remaining notes are on the crystal's structure and ground state.", "The measured crystal that matches it was made under high pressure, and may be only metastable at normal pressure.", "The gap in r²SCAN is typically 20 to 30% too narrow, by our tests."], "caution": "Some of these results are doubtful; see the notes after them.", "structure": {"cell": {"a": 4.959, "c": 6.983}, "sites": [["Na", "4a", 0, 0, 0], ["P", "4b", 0, 0, 0.5], ["N", "8d", 0.3741, 0.25, 0.125]], "relaxed_in": "r²SCAN", "starting_structure": "a measured one from the Crystallography Open Database"}, "values": {"filled_shells": {"P 3p": {"electrons_per_atom": 1.5, "centre_eV": -6.48, "lower_mark_eV": -9.5, "upper_mark_eV": -2.4}, "N 2p": {"electrons_per_atom": 4.5, "centre_eV": -2.82, "lower_mark_eV": -7.9, "upper_mark_eV": -0.3}}, "shares_within_0.3_eV_of_the_valence_band_top_percent": {"N 2p": 93, "P 3p": 1, "the rest": 6}, "shares_within_0.3_eV_of_the_conduction_band_bottom_percent": {"P 3p": 48, "N 2p": 11, "the rest": 40}, "shares_of_the_highest_filled_state_percent": {"N 2p": 94, "P 3p": 1, "the rest": 6}, "shares_of_the_lowest_empty_state_percent": {"P 3p": 46, "N 2p": 12, "the rest": 42}}, "ground_state": {"method": "r²SCAN", "program": "our DFT code", "energy_above_hull_meV_per_atom": 0, "magnetic_order": "none"}, "notes_on_the_results": {"notes": ["The rest of the states lies in shells that aren't named, such as most elements' outer s, or in no orbital, as between the atoms. At the conduction-band bottom it is so large that the named shells are a poor description. Most metals' empty p shells aren't projected on, so their neighbours' counts and shares take in part of that weight."]}, "run_times": {"this_property": ["Our DFT code, r²SCAN single point with density of states (8 atoms, 7×7×7 k-mesh, 16×16×16 k-mesh for the density of states): 11 s on 16 vCPUs (AMD EPYC)."]}}